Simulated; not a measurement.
{"series": "Atoms on a site of Se, beside another of the same across the layer, in monolayer WSe₂", "what_changes": "what is put in", "about": "These values are gathered from the members' own records, and the series may have further members that aren't given here. A pair of members is compared in the methods that have both. The methods disagree on it if two put it in opposite orders, each by more than any stated margin, and it's otherwise too close to tell if one is within that margin. Signs are counted likewise. A percentage is null where the mean size is within the margin. Agreement between methods doesn't show that they're right.", "quantities": [{"quantity": "the neutral defect's formation energy, with every element from its own phase, in eV", "methods_and_checks": ["Plane-wave DFT, of single defects or pairs in free-standing monolayers, in cells of 72 to 252 sites at Γ, with no spin–orbit coupling. Each charge's lowest shape and spin was searched for, and charged cells are corrected to a lone defect. HSE06, r²SCAN+rVV10 and rev-vdW-DF2 are relaxed on their own lattices. The screened hybrid, whose exact exchange follows the sheet's screening, is a single point on HSE06's structure. X_Y is X on a site of Y, v a vacancy, ad an adatom and i an interstitial. The levels missed their lab check, by about 15% of the gap against 12 that were measured on substrates, and ordered those no better than chance. HSE06's type of doping was right in 24 of 26 cases. No formation energy was checked against a measurement."], "members": [{"member": "C_Se–C_Se(across)", "HSE06": 6.38, "r²SCAN+rVV10": 6.0, "rev-vdW-DF2": 5.72}, {"member": "N_Se–N_Se(across)", "HSE06": 3.05, "r²SCAN+rVV10": 2.49, "rev-vdW-DF2": 2.33}, {"member": "O_Se–O_Se(across)", "HSE06": -2.97, "r²SCAN+rVV10": -3.75, "rev-vdW-DF2": -3.86}, {"member": "F_Se–F_Se(across)", "note": "At the charge 0, r²SCAN+rVV10 has another shape or spin than HSE06, and rev-vdW-DF2 starts from that.", "HSE06": -0.35, "r²SCAN+rVV10": -1.29, "rev-vdW-DF2": -1.28}, {"member": "P_Se–P_Se(across)", "HSE06": 2.47, "r²SCAN+rVV10": 2.39, "rev-vdW-DF2": 2.2}, {"member": "S_Se–S_Se(across)", "HSE06": -0.78, "r²SCAN+rVV10": -0.91, "rev-vdW-DF2": -1.0}, {"member": "Cl_Se–Cl_Se(across)", "HSE06": 2.5, "r²SCAN+rVV10": 1.59, "rev-vdW-DF2": 1.44}, {"member": "Te_Se–Te_Se(across)", "HSE06": 1.7, "r²SCAN+rVV10": 1.77, "rev-vdW-DF2": 1.66}], "agreement": {"margin": 0.1, "all methods": {"on_each_member's_sign": {"agree": 8, "disagree": 0}, "on_each_pair's_order": {"agree": 24, "disagree": 2, "too_close_to_tell": 2}}, "r²SCAN+rVV10 against HSE06": {"on_each_member's_sign": {"agree": 8, "disagree": 0}, "on_each_pair's_order": {"agree": 24, "disagree": 2, "too_close_to_tell": 2}, "mean_difference": -0.464, "mean_absolute_difference_as_percent_of_the_mean_size": 19.1, "mean_absolute_difference_in_changes_between_members_as_percent_of_their_mean_size": 14.2}, "rev-vdW-DF2 against HSE06": {"on_each_member's_sign": {"agree": 8, "disagree": 0}, "on_each_pair's_order": {"agree": 25, "disagree": 2, "too_close_to_tell": 1}, "mean_difference": -0.599, "mean_absolute_difference_as_percent_of_the_mean_size": 23.7, "mean_absolute_difference_in_changes_between_members_as_percent_of_their_mean_size": 13.4}}}, {"quantity": "the (+1/0) level, in eV above the middle of each method's own gap", "methods_and_checks": ["Plane-wave DFT, of single defects or pairs in free-standing monolayers, in cells of 72 to 252 sites at Γ, with no spin–orbit coupling. Each charge's lowest shape and spin was searched for, and charged cells are corrected to a lone defect. HSE06, r²SCAN+rVV10 and rev-vdW-DF2 are relaxed on their own lattices. The screened hybrid, whose exact exchange follows the sheet's screening, is a single point on HSE06's structure. X_Y is X on a site of Y, v a vacancy, ad an adatom and i an interstitial. The levels missed their lab check, by about 15% of the gap against 12 that were measured on substrates, and ordered those no better than chance. HSE06's type of doping was right in 24 of 26 cases. No formation energy was checked against a measurement."], "members": [{"member": "C_Se–C_Se(across)", "note": "HSE06's gap is 2.08 eV.", "HSE06": -1.23, "screened hybrid": -1.19, "r²SCAN+rVV10": -1.12}, {"member": "N_Se–N_Se(across)", "note": "No such level was found in or near the gap."}, {"member": "O_Se–O_Se(across)", "note": "No such level was found in or near the gap."}, {"member": "F_Se–F_Se(across)", "note": "HSE06's gap is 2.08 eV. At the charge 0, r²SCAN+rVV10 has another shape or spin than HSE06, and rev-vdW-DF2 starts from that.", "HSE06": -0.07, "screened hybrid": -0.02, "r²SCAN+rVV10": -0.16, "rev-vdW-DF2": -0.37}, {"member": "P_Se–P_Se(across)", "note": "No such level was found in or near the gap."}, {"member": "S_Se–S_Se(across)", "note": "No such level was found in or near the gap."}, {"member": "Cl_Se–Cl_Se(across)", "note": "HSE06's gap is 2.08 eV.", "HSE06": -0.07, "screened hybrid": -0.13, "r²SCAN+rVV10": -0.2, "rev-vdW-DF2": -0.4}, {"member": "Te_Se–Te_Se(across)", "note": "No such level was found in or near the gap."}], "agreement": {"margin": 0.1, "all methods": {"on_each_member's_sign": {"agree": 1, "disagree": 0, "too_close_to_tell": 2}, "on_each_pair's_order": {"agree": 2, "disagree": 0, "too_close_to_tell": 1}}, "screened hybrid against HSE06": {"on_each_member's_sign": {"agree": 1, "disagree": 0, "too_close_to_tell": 2}, "on_each_pair's_order": {"agree": 2, "disagree": 0, "too_close_to_tell": 1}, "mean_difference": 0.01, "mean_absolute_difference_as_percent_of_the_mean_size": 10.9, "mean_absolute_difference_in_changes_between_members_as_percent_of_their_mean_size": 9.5}, "r²SCAN+rVV10 against HSE06": {"on_each_member's_sign": {"agree": 1, "disagree": 0, "too_close_to_tell": 2}, "on_each_pair's_order": {"agree": 2, "disagree": 0, "too_close_to_tell": 1}, "mean_difference": -0.0367, "mean_absolute_difference_as_percent_of_the_mean_size": 24.1, "mean_absolute_difference_in_changes_between_members_as_percent_of_their_mean_size": 20.7}, "rev-vdW-DF2 against HSE06": {"on_each_member's_sign": {"agree": 0, "disagree": 0, "too_close_to_tell": 2}, "on_each_pair's_order": {"agree": 0, "disagree": 0, "too_close_to_tell": 1}, "mean_difference": -0.315, "mean_absolute_difference_as_percent_of_the_mean_size": null, "mean_absolute_difference_in_changes_between_members_as_percent_of_their_mean_size": null}}}, {"quantity": "the (0/-1) level, in eV above the middle of each method's own gap", "methods_and_checks": ["Plane-wave DFT, of single defects or pairs in free-standing monolayers, in cells of 72 to 252 sites at Γ, with no spin–orbit coupling. Each charge's lowest shape and spin was searched for, and charged cells are corrected to a lone defect. HSE06, r²SCAN+rVV10 and rev-vdW-DF2 are relaxed on their own lattices. The screened hybrid, whose exact exchange follows the sheet's screening, is a single point on HSE06's structure. X_Y is X on a site of Y, v a vacancy, ad an adatom and i an interstitial. The levels missed their lab check, by about 15% of the gap against 12 that were measured on substrates, and ordered those no better than chance. HSE06's type of doping was right in 24 of 26 cases. No formation energy was checked against a measurement."], "members": [{"member": "C_Se–C_Se(across)", "note": "HSE06's gap is 2.08 eV.", "HSE06": -0.24, "screened hybrid": -0.21, "r²SCAN+rVV10": -0.14, "rev-vdW-DF2": -0.11}, {"member": "N_Se–N_Se(across)", "note": "HSE06's gap is 2.08 eV.", "HSE06": 0.31, "screened hybrid": 0.17, "r²SCAN+rVV10": 0.14, "rev-vdW-DF2": 0.15}, {"member": "O_Se–O_Se(across)", "note": "No such level was found in or near the gap."}, {"member": "F_Se–F_Se(across)", "note": "HSE06's gap is 2.08 eV. At the charge 0, r²SCAN+rVV10 has another shape or spin than HSE06, and rev-vdW-DF2 starts from that.", "HSE06": 0.4, "screened hybrid": 0.39, "r²SCAN+rVV10": 0.49, "rev-vdW-DF2": 0.48}, {"member": "P_Se–P_Se(across)", "note": "HSE06's gap is 2.08 eV.", "HSE06": 0.16, "screened hybrid": 0.15, "r²SCAN+rVV10": 0.19, "rev-vdW-DF2": 0.17}, {"member": "S_Se–S_Se(across)", "note": "No such level was found in or near the gap."}, {"member": "Cl_Se–Cl_Se(across)", "note": "HSE06's gap is 2.08 eV. At the charge -1, r²SCAN+rVV10 has another shape or spin than HSE06, and rev-vdW-DF2 starts from that.", "HSE06": 0.79, "screened hybrid": 0.81, "r²SCAN+rVV10": 0.79, "rev-vdW-DF2": 0.76}, {"member": "Te_Se–Te_Se(across)", "note": "HSE06's gap is 2.08 eV.", "HSE06": 1.34, "screened hybrid": 1.32}], "agreement": {"margin": 0.1, "all methods": {"on_each_member's_sign": {"agree": 6, "disagree": 0}, "on_each_pair's_order": {"agree": 13, "disagree": 0, "too_close_to_tell": 2}}, "screened hybrid against HSE06": {"on_each_member's_sign": {"agree": 6, "disagree": 0}, "on_each_pair's_order": {"agree": 13, "disagree": 0, "too_close_to_tell": 2}, "mean_difference": -0.0217, "mean_absolute_difference_as_percent_of_the_mean_size": 7.1, "mean_absolute_difference_in_changes_between_members_as_percent_of_their_mean_size": 9.8}, "r²SCAN+rVV10 against HSE06": {"on_each_member's_sign": {"agree": 5, "disagree": 0}, "on_each_pair's_order": {"agree": 8, "disagree": 0, "too_close_to_tell": 2}, "mean_difference": 0.01, "mean_absolute_difference_as_percent_of_the_mean_size": 20.5, "mean_absolute_difference_in_changes_between_members_as_percent_of_their_mean_size": 27.4}, "rev-vdW-DF2 against HSE06": {"on_each_member's_sign": {"agree": 5, "disagree": 0}, "on_each_pair's_order": {"agree": 8, "disagree": 0, "too_close_to_tell": 2}, "mean_difference": 0.006, "mean_absolute_difference_as_percent_of_the_mean_size": 21.6, "mean_absolute_difference_in_changes_between_members_as_percent_of_their_mean_size": 30.0}}}]}